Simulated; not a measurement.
{"material": "amorphous Ti₀.₉Al₀.₁O₁.₉₅ on Ge", "family": "amorphous insulators on silicon, germanium and other cubic channels", "design": {"channel": "Ge", "host": "Ti", "guest": "Al", "share": 0.1, "nitrogen": 0}, "what": "one cell of amorphous Ti₀.₉Al₀.₁O₁.₉₅", "formula": "Al4Ti32O70", "method": "Quenched from the melt with the learned potential PET-MAD, which also gave the vibrations, and relaxed with its cell in r²SCAN (our DFT code). The gap with vibrations is from one snapshot, so its difference from the gap at rest is noisy. A gap is at Γ. It passes over one filled level for every 20 anions, and up to as many empty ones that are spread over fewer than ten atoms. The number of empty levels that are passed over is 0 in r²SCAN, 0 in HSE06, and in dielectric-dependent PBE0 0 at rest and 2 in the snapshot. So those four gaps may not all end on the same level. With no empty level passed over in each, and the same filled ones, the gaps would be 3.46, 4.67, 5.30 and 4.58 eV. Our DFT code is version 0.2.0, and VASP is version 6.6.1, in our patched build r10. PET-MAD gives forces in two ways, as the gradient of its energy and by a quicker direct prediction, which needn't agree with it. This cell was quenched with the gradient, and the glasses in the method's own check against measurements with the direct forces. The optical permittivity is from r²SCAN in VASP.", "check_against_measurements": {"summary": "This method failed its check, against internal photoemission from one group on 12 channels and photoemission from seven groups on silicon. Between channels, a change in the insulator's conduction edge over the channel's valence edge was 0.68 eV off (root mean square), where 0.5 was allowed and predicting no change gives 0.70. A change of insulator was 0.69 eV off for electrons, against 0.64, and 0.87 for holes, against 0.92. Without silica, both were about twice as far off as predicting no change. Against internal photoemission, the conduction edges of insulators other than silica lay 0.5 eV too low on silicon, on average, and 0.5 eV too high on germanium. Barriers for holes were 0.7 eV too high on average, and Al₂O₃'s and HfO₂'s on silicon 0.9 to 2.3 eV too high. Nine of the alloy channels weren't compared, SiGe among them. The channel's gap, which the barrier for electrons subtracts, is unchecked, as are the density, the permittivity and the bonds.", "properties": {}}, "caveats": ["By our own rule, a cell is partly crystallised if its cations' strongest Bragg peak is over half a perfect crystal's. Glassy ones have 0.15 to 0.4 of it, and some lie between.", "The hybrid's gaps of these glasses can miss those of real films by about 2 eV either way. Silica's is 9.9 eV against a measured 8.9 (Afanas'ev and Stesmans, 2000)."], "quench_ps": 14.4, "partly_crystallised": false, "density_g_cm3": 3.116, "optical_permittivity_zz": 4.235, "gap_ev": {"r2scan": 3.457, "hse06": 4.67, "dielectric_dependent_pbe0": 5.304, "dielectric_dependent_pbe0_with_vibrations": 4.914}, "cations": {"Al": {"anions_around": 4.5, "median_bond_angstrom": 1.815}, "Ti": {"anions_around": 5.062, "median_bond_angstrom": 1.888}}, "largest_force_left_ev_angstrom": 0.02, "structure_from_learned_potential": {"lattice_angstrom": [[11.414, 0.0, 0.0], [0.0, 11.414, 0.0], [0.0, 0.0, 11.414]], "sites_fractional": [["O", 0.448, 0.2451, 0.6791], ["Al", 0.5765, 0.9464, 0.3486], ["Ti", 0.5207, 0.1249, 0.566], ["Ti", 0.1244, 0.1996, 0.3459], ["Ti", 0.4935, 0.6612, 0.9549], ["Ti", 0.4733, 0.7365, 0.721], ["O", 0.6274, 0.4049, 0.6877], ["O", 0.6044, 0.5851, 0.203], ["O", 0.3321, 0.0172, 0.8512], ["O", 0.9623, 0.2997, 0.9459], ["O", 0.1083, 0.0968, 0.9771], ["O", 0.4235, 0.4393, 0.8344], ["O", 0.7284, 0.9102, 0.0936], ["Ti", 0.1612, 0.752, 0.1038], ["O", 0.6726, 0.0556, 0.2891], ["Ti", 0.9878, 0.3931, 0.2478], ["Al", 0.4402, 0.1268, 0.0219], ["Ti", 0.6856, 0.5377, 0.6285], ["Al", 0.9724, 0.0915, 0.5993], ["Ti", 0.7612, 0.062, 0.7446], ["O", 0.2848, 0.2008, 0.3312], ["O", 0.5464, 0.9676, 0.5008], ["O", 0.479, 0.1563, 0.1776], ["O", 0.9618, 0.0329, 0.7815], ["O", 0.0119, 0.7178, 0.1584], ["Ti", 0.3196, 0.6681, 0.3619], ["Ti", 0.5972, 0.2103, 0.2675], ["O", 0.9879, 0.5515, 0.5766], ["O", 0.1416, 0.8716, 0.8338], ["Ti", 0.0398, 0.445, 0.9509], ["O", 0.5714, 0.647, 0.6352], ["O", 0.0383, 0.2224, 0.2097], ["O", 0.7971, 0.5734, 0.7393], ["O", 0.1993, 0.2056, 0.7546], ["O", 0.7343, 0.9348, 0.8389], ["Ti", 0.3266, 0.0726, 0.2462], ["O", 0.8009, 0.1792, 0.8559], ["Ti", 0.6776, 0.7317, 0.1698], ["Ti", 0.1019, 0.5023, 0.4813], ["O", 0.3921, 0.3512, 0.1241], ["O", 0.2098, 0.6181, 0.4618], ["O", 0.9422, 0.7635, 0.7288], ["O", 0.9198, 0.0014, 0.2372], ["Ti", 0.0406, 0.0487, 0.1395], ["Ti", 0.7553, 0.2799, 0.9843], ["O", 0.1826, 0.3976, 0.5736], ["O", 0.0217, 0.4582, 0.1135], ["O", 0.1059, 0.9104, 0.0853], ["O", 0.5433, 0.8052, 0.8433], ["Ti", 0.7802, 0.5775, 0.9272], ["O", 0.8253, 0.0524, 0.6017], ["O", 0.0847, 0.3527, 0.3816], ["O", 0.396, 0.2301, 0.9117], ["O", 0.6351, 0.8197, 0.2917], ["O", 0.9001, 0.0823, 0.0408], ["O", 0.6118, 0.5849, 0.897], ["O", 0.7727, 0.6876, 0.0346], ["Ti", 0.35, 0.392, 0.9738], ["O", 0.6135, 0.2943, 0.9248], ["Ti", 0.969, 0.1415, 0.9071], ["Ti", 0.9741, 0.6102, 0.7318], ["O", 0.1979, 0.4021, 0.9593], ["O", 0.3735, 0.6633, 0.8275], ["O", 0.1377, 0.6506, 0.7427], ["Ti", 0.2159, 0.7167, 0.8551], ["O", 0.5506, 0.0318, 0.9748], ["O", 0.3139, 0.0536, 0.0819], ["O", 0.7082, 0.5142, 0.4665], ["O", 0.0021, 0.8142, 0.3886], ["O", 0.5959, 0.3773, 0.2635], ["O", 0.5543, 0.7698, 0.0595], ["Ti", 0.5279, 0.335, 0.7906], ["Ti", 0.4701, 0.4743, 0.1913], ["Ti", 0.0863, 0.9398, 0.432], ["O", 0.4239, 0.7642, 0.4333], ["O", 0.7232, 0.2021, 0.1309], ["O", 0.7782, 0.4362, 0.0021], ["O", 0.0162, 0.5454, 0.3337], ["O", 0.0504, 0.4405, 0.7803], ["O", 0.4228, 0.9737, 0.319], ["O", 0.3734, 0.8339, 0.6518], ["O", 0.6179, 0.108, 0.6906], ["O", 0.8322, 0.3996, 0.2763], ["O", 0.1561, 0.0332, 0.2725], ["Ti", 0.7148, 0.5019, 0.3107], ["Ti", 0.6294, 0.9022, 0.9538], ["Al", 0.0215, 0.8927, 0.7376], ["Ti", 0.3382, 0.1419, 0.7528], ["O", 0.555, 0.1978, 0.4244], ["O", 0.2851, 0.8196, 0.9957], ["O", 0.3858, 0.5321, 0.3078], ["O", 0.7994, 0.6495, 0.2759], ["O", 0.0401, 0.1073, 0.4522], ["O", 0.9464, 0.5772, 0.9032], ["Ti", 0.2239, 0.9629, 0.9566], ["Ti", 0.3845, 0.9024, 0.5093], ["O", 0.9898, 0.2356, 0.6478], ["O", 0.4176, 0.5483, 0.0464], ["Ti", 0.7837, 0.0396, 0.163], ["O", 0.0507, 0.9506, 0.5953], ["Ti", 0.1086, 0.3253, 0.6909], ["Ti", 0.9557, 0.6888, 0.2968], ["O", 0.2335, 0.9003, 0.4528], ["O", 0.249, 0.7286, 0.2319], ["O", 0.1565, 0.6418, 0.9827], ["O", 0.3703, 0.0623, 0.6004]]}, "structure_after_r2scan": {"lattice_angstrom": [[11.635, -0.018, 0.104], [-0.018, 11.304, -0.236], [0.104, -0.236, 11.188]], "sites_fractional": [["O", 0.433, 0.2441, 0.6653], ["Al", 0.5808, 0.9483, 0.3521], ["Ti", 0.5189, 0.1213, 0.5715], ["Ti", 0.1277, 0.1975, 0.3594], ["Ti", 0.4936, 0.6673, 0.9574], ["Ti", 0.4714, 0.7305, 0.7192], ["O", 0.6412, 0.3905, 0.6812], ["O", 0.6039, 0.577, 0.2024], ["O", 0.3215, 0.0111, 0.8439], ["O", 0.0262, 0.2984, 0.8963], ["O", 0.1059, 0.0855, 0.9827], ["O", 0.4467, 0.4339, 0.8183], ["O", 0.725, 0.9334, 0.0787], ["Ti", 0.16, 0.7501, 0.1024], ["O", 0.676, 0.0597, 0.2984], ["Ti", 0.9922, 0.3894, 0.2455], ["Al", 0.4335, 0.1644, 0.0373], ["Ti", 0.6897, 0.5303, 0.63], ["Al", 0.9699, 0.0889, 0.6091], ["Ti", 0.756, 0.0795, 0.7487], ["O", 0.2855, 0.1972, 0.3485], ["O", 0.5503, 0.9615, 0.5082], ["O", 0.4748, 0.1524, 0.2006], ["O", 0.9626, 0.04, 0.7817], ["O", 0.0123, 0.7045, 0.1502], ["Ti", 0.3155, 0.6546, 0.3568], ["Ti", 0.596, 0.2086, 0.2787], ["O", 0.9775, 0.5608, 0.5713], ["O", 0.1393, 0.872, 0.8398], ["Ti", 0.063, 0.4773, 0.9433], ["O", 0.5739, 0.6356, 0.6365], ["O", 0.0501, 0.2164, 0.2166], ["O", 0.797, 0.5732, 0.7437], ["O", 0.1862, 0.1886, 0.7373], ["O", 0.7128, 0.955, 0.8338], ["Ti", 0.3275, 0.0679, 0.2561], ["O", 0.8098, 0.1945, 0.867], ["Ti", 0.6736, 0.7225, 0.1716], ["Ti", 0.0994, 0.4973, 0.4916], ["O", 0.4185, 0.3283, 0.0939], ["O", 0.2129, 0.6064, 0.4642], ["O", 0.9346, 0.7738, 0.7378], ["O", 0.9185, 0.9953, 0.2344], ["Ti", 0.0391, 0.0509, 0.146], ["Ti", 0.7358, 0.2794, 0.9918], ["O", 0.1636, 0.3956, 0.5922], ["O", 0.0255, 0.4372, 0.1001], ["O", 0.1103, 0.9059, 0.0952], ["O", 0.5333, 0.809, 0.8468], ["Ti", 0.7833, 0.5778, 0.929], ["O", 0.8216, 0.0542, 0.6062], ["O", 0.0812, 0.353, 0.3867], ["O", 0.3867, 0.2271, 0.8953], ["O", 0.6472, 0.8233, 0.2941], ["O", 0.9052, 0.116, 0.0575], ["O", 0.6143, 0.593, 0.9033], ["O", 0.7719, 0.695, 0.0409], ["Ti", 0.3636, 0.3984, 0.9496], ["O", 0.6008, 0.2868, 0.9274], ["Ti", 0.9788, 0.1512, 0.9116], ["Ti", 0.9666, 0.6194, 0.7306], ["O", 0.2168, 0.4219, 0.9287], ["O", 0.3737, 0.6563, 0.8238], ["O", 0.1339, 0.6625, 0.7287], ["Ti", 0.2173, 0.7194, 0.8427], ["O", 0.5307, 0.0475, 0.9844], ["O", 0.3114, 0.0704, 0.0876], ["O", 0.7168, 0.5071, 0.4658], ["O", 0.0075, 0.8108, 0.3832], ["O", 0.5962, 0.3754, 0.2666], ["O", 0.5536, 0.7768, 0.0668], ["Ti", 0.5386, 0.3119, 0.7723], ["Ti", 0.477, 0.464, 0.1829], ["Ti", 0.0916, 0.9365, 0.4327], ["O", 0.4215, 0.7509, 0.4231], ["O", 0.7093, 0.2019, 0.1372], ["O", 0.78, 0.433, 0.9994], ["O", 0.0199, 0.5424, 0.3284], ["O", 0.0414, 0.467, 0.7768], ["O", 0.4267, 0.9684, 0.3267], ["O", 0.3721, 0.8216, 0.6485], ["O", 0.6155, 0.1433, 0.7044], ["O", 0.8374, 0.3895, 0.2682], ["O", 0.1579, 0.0301, 0.2813], ["Ti", 0.7211, 0.4948, 0.307], ["Ti", 0.6121, 0.9204, 0.9561], ["Al", 0.0238, 0.8956, 0.7436], ["Ti", 0.3266, 0.1383, 0.7494], ["O", 0.552, 0.1998, 0.4384], ["O", 0.2849, 0.8145, 0.9947], ["O", 0.3798, 0.5141, 0.2947], ["O", 0.7996, 0.6403, 0.2742], ["O", 0.0413, 0.105, 0.4613], ["O", 0.9416, 0.5939, 0.9118], ["Ti", 0.2285, 0.9648, 0.9637], ["Ti", 0.3846, 0.8951, 0.5054], ["O", 0.9748, 0.2418, 0.6493], ["O", 0.4217, 0.5426, 0.0448], ["Ti", 0.7859, 0.0487, 0.1652], ["O", 0.0492, 0.9469, 0.5976], ["Ti", 0.0893, 0.32, 0.7134], ["Ti", 0.9552, 0.6827, 0.2924], ["O", 0.2356, 0.8923, 0.4536], ["O", 0.2442, 0.7191, 0.2297], ["O", 0.1526, 0.6362, 0.9688], ["O", 0.3708, 0.0502, 0.5988]]}, "run_times": ["r²SCAN and HSE06 on the channel's crystal in our DFT code (8 atoms): 44 s on 16 vCPUs (Intel Xeon).", "melt and quench of the insulator on the channel with PET-MAD, 10 runs (231 atoms): 935 to 1,271 s each on 16 vCPUs (AMD EPYC).", "r²SCAN relaxation of the stack in our DFT code, 10 runs (231 atoms): 268 to 1,085 s each on 16 vCPUs (AMD EPYC, Intel Xeon).", "melt, quench and vibrations of the glass with PET-MAD, on its energy's gradient, 6 runs (106 atoms): 1,972 to 2,192 s each on 4 vCPUs (Intel Xeon).", "r²SCAN relaxation of the glass in our DFT code, 6 runs (106 atoms): 150 to 600 s each on 16 vCPUs (AMD EPYC).", "levels of the glass in our DFT code, once with HSE06 and twice with dielectric-dependent PBE0, 6 runs (106 atoms): 259 to 404 s each on 16 vCPUs (AMD EPYC)."]}